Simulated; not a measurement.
{"formula": "VNiRuAl", "space_group": "F-43m", "property": "Mössbauer parameters", "of": {"nucleus": "99Ru"}, "method": {"name": "r²SCAN", "program": "dft", "known_error": "In our tests its isomer shifts missed 11 measured ones by 0.06 mm/s on average, of a range of 1.9."}, "notes": ["The parameters are for atoms at rest. Velocities are for the γ ray of 89.4 keV.", "The hyperfine field rests on the calculated magnetic order, leaves out its orbital and dipolar parts, which can be as large, and isn't given as a value. In our tests on two oxides, with parallel spins, it was 0.9 and 2.9 times the measured one.", "The isomer shift is against Ru metal, from the density at the nucleus by a straight line that is fitted to the measured shifts of 11 sites. Four of those are complex ions, which we calculated in salts of our own choice.", "The remaining notes are on the crystal's structure and ground state.", "r²SCAN can give a metal moments that are too large, or that the real one lacks, and can choose the wrong order."], "structure": {"cell": {"a": 5.889}, "sites": [["V", "4a", 0, 0, 0], ["Ni", "4c", 0.25, 0.25, 0.25], ["Ru", "4d", 0.75, 0.75, 0.75], ["Al", "4b", 0.5, 0.5, 0.5]], "relaxed_in": "r²SCAN", "starting_structure": "a calculated one from the Open Quantum Materials Database"}, "values": {"sites": {"Ru": {"isomer_shift_mm_per_s": -0.06, "quadrupole_coupling_mm_per_s": 0, "contact_hyperfine_field_T": null}}}, "ground_state": {"method": "r²SCAN", "program": "dft", "energy_above_hull_meV_per_atom": 65, "magnetic_order": "ferromagnetic"}, "notes_on_the_results": {"notes": ["At Ru the calculation gives a contact hyperfine field of +25.2 T, counted as positive along the crystal's net spin moment.", "By Löwdin's projections, Ru's d orbitals hold 7.55 electrons. These counts move charge from anions to cations, so they compare only between sites with like neighbours, and to about 0.03 electron."]}, "run_times": {"this_property": ["r²SCAN single point with electric field gradients (4 atoms, 27×27×27 k-mesh, spin-polarised): 52 s on 16 vCPUs (Intel Xeon).", "r²SCAN single point with electric field gradients (4 atoms, 20×20×20 k-mesh, spin-polarised): 88 s on 4 vCPUs (Intel Xeon).", "r²SCAN single point (4 atoms, 16×16×16 k-mesh, spin-polarised): 60 s on 4 vCPUs (Intel Xeon).", "Together these used 24 vCPU-minutes."]}}